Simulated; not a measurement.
{"formula": "Mg2CdSeS2", "space_group": "Cmc2_1", "property": "Bader charges", "method": {"name": "r²SCAN+rVV10, with Bader's analysis of the density", "program": "our DFT code", "known_error": "In our tests on over 100 crystals, our DFT code's and VASP's mean charges of an element differed by 0.01 e in the median, and by about 0.3 e at most, in perchlorates, where our DFT code's match a calculation with all the electrons."}, "notes": ["A Bader charge is not an oxidation state: in a salt it's usually smaller, and in an alloy it also counts how the atoms share the space.", "Our own script averages the atoms' charges, and gives any maximum of the density on a bond between two like atoms of a non-metal or metalloid to those atoms.", "The remaining notes are on the crystal's structure and ground state.", "The gap in r²SCAN+rVV10 is typically 20 to 30% too narrow, by our tests."], "structure": {"cell": {"a": 12.379, "b": 7.112, "c": 6.644}, "sites": [["Mg", "8b", 0.1739, 0.1601, 0], ["Cd", "4a", 0, 0.3201, 0.4829], ["Se", "4a", 0, 0.3205, 0.8823], ["S", "8b", 0.1735, 0.1604, 0.3684]], "relaxed_in": "r²SCAN+rVV10", "starting_structure": "a calculated one from the Alexandria database"}, "values": {"mean_charges_e": {"Mg": 1.67, "Cd": 0.88, "Se": -1.24, "S": -1.49}, "mean_basin_volumes_Å3": {"Mg": 6.4, "Cd": 20.8, "Se": 38.6, "S": 37.0}}, "ground_state": {"method": "r²SCAN+rVV10", "program": "our DFT code", "energy_above_hull_meV_per_atom": 59, "magnetic_order": "none"}, "run_times": {"this_property": ["Our DFT code, r²SCAN+rVV10 single point with Bader charges (12 atoms, 128 k-points): 40 s on 4 vCPUs (Intel Xeon)."]}}